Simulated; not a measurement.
{"formula": "TiNi9Sb2", "space_group": "P4/mmm", "property": "optical response and colour of a metal", "method": {"name": "r²SCAN", "program": "dft", "known_error": "In our tests on 21 metals, its reflectance near 633 nm missed the measured one by 4 percentage points in the median, but by 19 to 28 in copper, TiN and AuAl₂, and in an earlier test by 38 in VN."}, "notes": ["The spectrum is that of independent particles, without local fields or spin–orbit coupling. The free electrons' damping isn't calculated, but taken as 0.1 eV. The transitions between bands are smeared by 0.1 eV, and their lifetimes, which would smooth peaks and dips, are left out.", "A reflectance is a flat surface's at normal incidence, and the colour is that of its mirror reflection in daylight. They and ε are means over polarisations. The film is free-standing and has that mean ε, and the sunlight is AM1.5G. The sphere is far smaller than the wavelength, and a value for a range is a mean over photon energy.", "The lowest plasmon is taken as the first energy at which ε₁ rises through zero with an ε₂ under 2, or under 5 if that zero is sharp. The strongest peak of energy loss can lie far higher. Over 8 eV ε₁ often grazes zero, so the plasmon can be many eV wide, and another zero could have counted. Its energy hasn't been tested against measurement."], "structure": {"cell": {"a": 3.663, "c": 10.895}, "sites": [["Ti", "1a", 0, 0, 0], ["Ni", "1c", 0.5, 0.5, 0], ["Ni", "2e", 0, 0.5, 0.5], ["Ni", "2h", 0.5, 0.5, 0.3309], ["Ni", "4i", 0, 0.5, 0.1583], ["Sb", "2g", 0, 0, 0.3294]], "relaxed_in": "r²SCAN", "starting_structure": "a calculated one from the Alexandria database"}, "values": {"unscreened_plasma_energy_of_free_electrons_eV": 2.71, "least_unscreened_plasma_energy_over_polarisations_eV": 1.81, "polarisation_of_plasmon_and_onset": "across c", "lowest_plasmon_eV": 16.35, "interband_onset_eV": null, "reflectance_percent": {"450 nm": 56, "550 nm": 56, "633 nm": 62, "650 nm": 63}, "permittivity_at_633_nm": {"ε1": -6.2, "ε2": 24}, "interband_ε2": {"0.5 eV": 38, "0.75 eV": 55, "1 eV": 47, "1.25 eV": 51, "1.5 eV": 46, "2 eV": 23, "3 eV": 14, "5 eV": 8.1}, "plasmonic_quality_−ε1/ε2_at_633_nm": 0.26, "colour_CIELAB": {"L*": 80, "a*": 3, "b*": 1, "C*": 3}, "sunlight_absorbed_by_an_opaque_piece_percent": 39, "daylight_through_a_10_nm_film_percent": 21, "width_of_hyperbolic_range_eV": 0.0, "absorption_of_a_small_sphere_in_water_um2_per_um3": {"400 to 700 nm": 14, "700 to 1350 nm": 3.1}, "mean_interband_ε2_from_800_to_2500_nm": 49}, "ground_state": {"method": "r²SCAN", "program": "dft", "energy_above_hull_meV_per_atom": 31, "magnetic_order": "none"}, "notes_on_the_results": {"notes": ["The free electrons' plasma energy is 2.71 eV (3.1 across c and 1.8 along c). The plasmon is given for light polarised across c, where the crystal conducts best. That polarisation's ε₁ first rises through zero at 0.43 eV, but with an ε₂ of 44 that is too damped to count as a plasmon. The lowest zero that is sharp, or has little loss, is the plasmon at 16.35 eV.", "Up to 8 eV, the mean ε₂ of the transitions between bands has a local peak of 54 at 0.8 eV. For light polarised across c, the ε₂ of the transitions between bands is already over 1 at 0.3 eV, the lowest energy that is looked at, so no onset is given. A clear window, in which it stays under 1 just above the plasmon, is looked for only where the plasmon lies under 5 eV.", "At 633 nm, depending on the polarisation, it reflects 63% across c and 59% along c, a contrast of 3 points by the unrounded values.", "The absorption of a small sphere of it in water has no strong, clear peak between 0.5 and 5 eV, but rises to 63 μm² per μm³ by 5 eV. The sphere's plasmon needs ε₁ near −3.5 and a small ε₂.", "From 6.36 eV to 6.74 eV, ε₁ is negative for one polarisation and positive for another, and that is the widest of several such stretches. But to count as hyperbolic it has to be larger in size than ε₂ in both, and no such range is 0.05 eV wide. Within that stretch it comes nearest at 6.56 eV, where ε is −1.0 + 7.0i across c and 0.65 + 6.1i along c."]}, "run_times": {"this_property": ["r²SCAN single point with independent-particle optics (12 atoms, 392 k-points, 203 bands, k·p interpolation between the k-points): 2.8 min on 4 vCPUs (AMD EPYC)."]}}